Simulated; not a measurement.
{"formula": "NiIr2", "space_group": "P-3m1", "property": "magnetic ground state among collinear orders", "method": {"name": "r²SCAN", "program": "dft", "known_error": "On metals of V to Ni other than oxides and halides in our tests, it told rightly whether a magnet has a net moment or is an antiferromagnet in 82 of 96, made strong magnets' net moments 14% too large on average, and gave moments to 13 of 22 that have no magnetic order. Its competing phases and elements may have used any of our builds. Put on one zero, their energies agreed within 0.13 meV per atom in nine of ten, but about one magnetic run in fifty ended in another state."}, "notes": ["The moments are spins alone, and a site's is that within a sphere whose radius is about 0.4 of its atom's shortest bond.", "The values with spin–orbit coupling rest on a further run, with no atom moved and the spins started along c. All the others leave it out.", "Plain r²SCAN's moments in the antiferromagnetic metals that we tested were about right where the measured ones are large, but 1 to 2 μB too high where those are about 2 μB or less. Plain r²SCAN also gives moments, small or large, to many metals that have no magnetic order."], "caution": "Some of these results are doubtful; see the notes after them.", "values": {"magnetic_order": "antiferromagnetic", "kind_of_order_is_decided_in_this_method": false, "net_moment_μB_per_formula_unit": 0.0, "site_moments_μB": {"Ni": [0.64, -0.64], "Ir": [0.11, -0.11]}, "with_spin_orbit": {"sizes_of_spin_moments_μB": {"Ni": 0.65}}, "without_it_on_the_same_k_points": {"sizes_of_spin_moments_μB": {"Ni": 0.64}}, "list_of_orders": [{"order": "the ground state's order (spins opposed in none of the Ni–Ni pairs at 2.68 Å and all at 6.36 Å)", "energy_meV_per_magnetic_atom": -7.4}, {"order": "parallel spins", "energy_meV_per_magnetic_atom": 0}, {"order": "spins opposed in 1/3 of the Ni–Ni pairs at 2.68 Å and none at 6.36 Å (0.5 μB on Ni)", "energy_meV_per_magnetic_atom": 8.5}, {"order": "spins opposed in 2/3 of the Ni–Ni pairs at 2.68 Å and all at 6.36 Å (0.3 μB on Ni)", "energy_meV_per_magnetic_atom": 11.7}]}, "structure": {"cell": {"a": 2.68, "c": 6.362}, "sites": [["Ni", "1a", 0, 0, 0], ["Ir", "2d", "1/3", "2/3", 0.3243]], "relaxed_in": "r²SCAN", "starting_structure": "a calculated one from the Alexandria database"}, "ground_state": {"method": "r²SCAN", "program": "dft", "energy_above_hull_meV_per_atom": 43}, "notes_on_the_results": {"notes": ["By their coarse meshes of k-points, the list's energies can be several meV off.", "Another structure of this formula, one from Alexandria in space group Immm, lies 36 meV per atom below the crystal.", "The magnetic order is undecided, since the lowest states are too close to rank with confidence. One of them has a net moment of 0.6 μB per formula unit, and the values are for another. Spins are parallel out to 5.36 Å, and opposed in all of the Ni–Ni pairs at 6.36 Å and in all at 6.90 Å. The spins form alternating (001) layers, 6.4 Å apart.", "This is the lowest state found from eight collinear starts. The list's distances and energies, per Ni, are from rougher runs with fewer k-points, on the structure relaxed from parallel spins. With the two compared states relaxed and with the full k-points, this state lies 3.3 meV per Ni below parallel spins. The list leaves out further states, from +13.3 up."]}}